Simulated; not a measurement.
{"formula": "CrMn6GaN2", "space_group": "P4/mmm", "property": "optical response and colour of a metal", "method": {"name": "r²SCAN", "program": "dft", "known_error": "In our tests on 21 metals, its reflectance near 633 nm missed the measured one by 4 percentage points in the median, but by 19 to 28 in copper, TiN and AuAl₂, and in an earlier test by 38 in VN."}, "notes": ["The spectrum is that of independent particles, without local fields or spin–orbit coupling. The free electrons' damping isn't calculated, but taken as 0.1 eV. The transitions between bands are smeared by 0.1 eV, and their lifetimes, which would smooth peaks and dips, are left out.", "A reflectance is a flat surface's at normal incidence, and the colour is that of its mirror reflection in daylight. They and ε are means over polarisations. The film is free-standing and has that mean ε, and the sunlight is AM1.5G. The sphere is far smaller than the wavelength, and a value for a range is a mean over photon energy.", "These are the figures of the magnetic order that is given, and can change much with that order. The plasma energy and colour can be far off if the moments are false.", "The lowest plasmon is taken as the first energy at which ε₁ rises through zero with an ε₂ under 2, or under 5 if that zero is sharp. The strongest peak of energy loss can lie far higher. Over 8 eV ε₁ often grazes zero, so the plasmon can be many eV wide, and another zero could have counted. Its energy hasn't been tested against measurement.", "The remaining notes are on the crystal's structure and ground state.", "r²SCAN can give a metal moments that are too large, or that the real one lacks, and can choose the wrong order.", "r²SCAN's large moments on Mn made several metals' volumes over 5% too large in our tests."], "values": {"unscreened_plasma_energy_of_free_electrons_eV": 3.2, "least_unscreened_plasma_energy_over_polarisations_eV": 2.6, "polarisation_of_plasmon_and_onset": "across c", "lowest_plasmon_eV": 13.41, "interband_onset_eV": null, "reflectance_percent": {"450 nm": 43, "550 nm": 43, "633 nm": 44, "650 nm": 44}, "permittivity_at_633_nm": {"ε1": 5.1, "ε2": 15}, "interband_ε2": {"0.5 eV": 35, "0.75 eV": 24, "1 eV": 21, "1.25 eV": 18, "1.5 eV": 16, "2 eV": 14, "3 eV": 13, "5 eV": 7.8}, "colour_CIELAB": {"L*": 72, "a*": 0, "b*": 0, "C*": 0}, "sunlight_absorbed_by_an_opaque_piece_percent": 52, "daylight_through_a_10_nm_film_percent": 30, "width_of_hyperbolic_range_eV": 0.0, "absorption_of_a_small_sphere_in_water_um2_per_um3": {"400 to 700 nm": 14, "700 to 1350 nm": 6.9}, "mean_interband_ε2_from_800_to_2500_nm": 22}, "structure": {"cell": {"a": 4.011, "c": 7.814}, "sites": [["Cr", "1a", 0, 0, 0], ["Mn", "1c", 0.5, 0.5, 0], ["Mn", "1d", 0.5, 0.5, 0.5], ["Mn", "4i", 0, 0.5, 0.252], ["Ga", "1b", 0, 0, 0.5], ["N", "2h", 0.5, 0.5, 0.2523]], "relaxed_in": "r²SCAN", "starting_structure": "a calculated one, made by putting other elements into a structure from the Materials Project or the Crystallography Open Database and relaxing it with the learned potential PET-OMat"}, "ground_state": {"method": "r²SCAN", "program": "dft", "energy_above_hull_meV_per_atom": 7, "magnetic_order": "ferrimagnetic"}, "notes_on_the_results": {"notes": ["The free electrons' plasma energy is 3.20 eV (3.5 across c and 2.6 along c). The plasmon is given for light polarised across c, where the crystal conducts best. That polarisation's ε₁ first rises through zero at 0.98 eV, but with an ε₂ of 17 that is too damped to count as a plasmon. The lowest zero that is sharp, or has little loss, is the plasmon at 13.41 eV.", "For light polarised across c, the ε₂ of the transitions between bands is already over 1 at 0.3 eV, the lowest energy that is looked at, so no onset is given. A clear window, in which it stays under 1 just above the plasmon, is looked for only where the plasmon lies under 5 eV.", "The absorption of a small sphere of it in water has no strong, clear peak between 0.5 and 5 eV, but rises to 59 μm² per μm³ by 5 eV. The sphere's plasmon needs ε₁ near −3.5 and a small ε₂.", "From 4.75 eV to 5.55 eV, ε₁ is negative for one polarisation and positive for another, and that is the widest of several such stretches. But to count as hyperbolic it has to be larger in size than ε₂ in both, and no such range is 0.05 eV wide. Within that stretch it comes nearest at 5.28 eV, where ε is −1.0 + 7.5i across c and 1.1 + 8.1i along c."]}, "run_times": {"this_property": ["r²SCAN single point with independent-particle optics (10 atoms, 720 k-points, 180-point k-mesh for the optics, 146 bands, k·p interpolation between the k-points, spin-polarised): 2.8 min on 4 vCPUs (AMD EPYC)."]}}